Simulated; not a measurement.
{"formula": "Sc4W2Ga3C3", "space_group": "C2/c", "property": "orbital make-up of the electronic states", "method": {"name": "r²SCAN, with Löwdin's projections of the states", "program": "our DFT code", "known_error": "In our tests on 61 crystals, our DFT code and VASP agreed within 0.05 eV on a centre and 1 point on a share nine times in ten, but another choice of orbitals often changes a share by 10 to 60% of itself, and typically moves a centre by 0.1 eV, or by 0.3 for an early metal's d and 0.7 for a metal's p."}, "notes": ["Our DFT code projects the states on free atoms' orbitals, made orthogonal by Löwdin's method, and our own script averages over energy, so counts and shares are approximate.", "A shell's centre is the mean energy of the middle 80% of its filled states, over all its element's atoms, and its marks are the means around their 10% and 90% points. Its count includes its share of the bonds, so a formally empty shell has one too.", "Energies are from the Fermi level, and states are counted down to −17 eV. A shell may have gaps between its marks, so its centre is a mean and needn't be a level. Weight in a distant band can pull a mark far out, and the centre too.", "Densities of states are of both spins, and are converged to about 5%, except beside narrow peaks and in dips. Those at the Fermi level are averaged over about 0.1 eV, so beside a steep edge they take in its tail.", "The rest of the states lies in shells that aren't named, such as most elements' outer s, or in no orbital, as between the atoms. Most metals' empty p shells aren't projected on, so their neighbours' counts and shares take in part of that weight.", "The d shell of Sc is wide enough to take in part of the neighbours' states, so its weight in the filled states and at the Fermi level can be too high.", "These states are calculated without spin–orbit coupling, which would split W 5d."], "values": {"filled_shells": {"Sc 3d": {"electrons_per_atom": 1.8, "centre_eV": -2.43, "lower_mark_eV": null, "upper_mark_eV": -0.4}, "W 5d": {"electrons_per_atom": 4.8, "centre_eV": -3.26, "lower_mark_eV": null, "upper_mark_eV": -0.7}, "Ga 4s": {"electrons_per_atom": 1.2, "centre_eV": -6.22, "lower_mark_eV": -9.0, "upper_mark_eV": -2.6}, "Ga 4p": {"electrons_per_atom": 2.3, "centre_eV": -2.67, "lower_mark_eV": null, "upper_mark_eV": -0.8}, "C 2p": {"electrons_per_atom": 3.3, "centre_eV": -3.7, "lower_mark_eV": -5.2, "upper_mark_eV": -1.8}}, "states_at_the_fermi_level_per_eV_per_atom": 0.36, "mean_states_per_eV_per_atom_in_ranges_from_the_fermi_level": {"−1.5 to 0 eV": 0.46, "−0.3 to 0 eV": 0.38, "0 to 0.3 eV": 0.36, "0 to 1.5 eV": 0.37}, "shares_at_the_fermi_level_percent": {"Sc 3d": 40, "W 5d": 30, "Ga 4p": 16, "C 2p": 9, "Ga 4s": 2, "the rest": 4}, "states_at_the_fermi_level_per_eV_per_atom_of_its_element": {"Sc 3d": 0.43, "W 5d": 0.65, "Ga 4s": 0.03, "Ga 4p": 0.23, "C 2p": 0.12}}, "structure": {"cell": {"a": 9.67, "b": 5.622, "c": 13.799, "beta": 104.05}, "sites": [["Sc", "8f", 0.1159, 0.072, 0.0964], ["Sc", "8f", 0.2114, 0.0905, 0.4034], ["W", "8f", 0.0623, 0.4124, 0.9255], ["Ga", "4e", 0, 0.8535, 0.25], ["Ga", "8f", 0.1351, 0.4485, 0.2477], ["C", "4c", 0.25, 0.25, 0], ["C", "8f", 0.0796, 0.261, 0.4999]], "relaxed_in": "r²SCAN", "starting_structure": "a calculated one from the Open Quantum Materials Database"}, "ground_state": {"method": "r²SCAN", "program": "our DFT code", "energy_above_hull_meV_per_atom": 0, "magnetic_order": "none"}, "notes_on_the_results": {"notes": ["Part of Sc 3d lies far down, among the s bands, which pull its lower mark down to −7.4 eV, so that isn't given as a value.", "Part of W 5d lies far down, among the s bands, which pull its lower mark down to −7.6 eV, so that isn't given as a value.", "Part of Ga 4p lies far down, among the s bands, which pull its lower mark down to −7.1 eV, so that isn't given as a value.", "Within 1.5 eV of the Fermi level the density of states, per eV and atom and averaged over about 0.1 eV, is highest (0.74) at the lower end of that range. Within 1.5 eV of the Fermi level it is lowest (0.18) at +0.75 eV."]}, "run_times": {"this_property": ["Our DFT code, r²SCAN single point with density of states (24 atoms, 8×8×8 k-mesh, 14×14×14 k-mesh for the density of states): 5.5 min on 16 vCPUs (AMD EPYC)."]}}